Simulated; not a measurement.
{"formula": "EuSn", "space_group": "Cmcm", "property": "phonon spectrum", "method": {"name": "harmonic phonons by finite displacements in r²SCAN", "program": "The DFT code for the forces and phonopy 4.13 for the interpolation, with our own scripts for the force constants and sums", "known_error": "In our tests on crystals that r²SCAN makes magnetic metals, the highest optical frequency at Γ, without any longitudinal shift, was typically 4% from the measured one and at worst 19% (12 crystals), but it gave a stable ferromagnet (hcp Co) a large imaginary mode in two programs."}, "notes": ["The force constants are from frozen waves at 12 distinct wavevectors, on a superlattice that is at least 13 Å across.", "The electrons are smeared by 0.15 eV, which weakens any anomaly that comes from the Fermi surface.", "The sums over the modes are given whether or not the crystal survives to each temperature, and leave out anharmonicity, thermal expansion, the electrons' part and the spins' part.", "The k-points can move a metal's low modes far: in our tests a denser mesh raised one by half in one metal, and made a large imaginary one real in another.", "An instability that the Fermi surface causes between the calculated wavevectors could be missed, as could a weak one to a uniform strain.", "The Debye temperature is that of a Debye spectrum with the same mean frequency, and can lie far from the usual one, which rests on the sound waves.", "The dispersion's lines are in the reciprocal axes of the conventional cell, and run from Γ up to the wave that doubles the primitive cell. A point with * is interpolated, which is least sure for the lowest branches, and can make a real mode imaginary.", "Wavevectors q are in the reciprocal axes of the conventional cell. After ≡ comes the shortest equivalent one.", "The values leave out spin–orbit coupling.", "The remaining notes are on the crystal's structure and ground state.", "r²SCAN puts Eu's filled 4f levels too high, which narrows the gap of a compound of divalent Eu or closes it, and its volume can be 5% too small.", "r²SCAN can choose the wrong magnetic order in a metal."], "caution": "The crystal's structure or ground state is in some doubt; see the notes after the results.", "structure": {"cell": {"a": 4.908, "b": 11.827, "c": 4.443}, "sites": [["Eu", "4c", 0, 0.1352, 0.25], ["Sn", "4c", 0, 0.4185, 0.25]], "relaxed_in": "r²SCAN", "starting_structure": "a calculated one from the Materials Project"}, "values": {"has_imaginary_modes": false, "highest_frequency_cm-1": 153, "optical_frequencies_at_gamma_cm-1": [55, 75, 81, 99, 101, 110, 118, 150, 153], "frequencies_at_zone_boundary_cm-1": {"q = (1, 0, 0) ≡ (0, 1, 0)": [28, 30, 57, 65, 68, 81, 82, 102, 103, 122, 140, 149], "q = (1/2, 1/2, 0)": [46, 70, 74, 74, 77, 79, 81, 93, 97, 107, 144, 145], "q = (1/2, 1/2, 1/2)": [53, 53, 60, 60, 71, 71, 95, 95, 110, 110, 145, 145], "q = (0, 0, 1/2)": [56, 56, 77, 77, 80, 80, 92, 92, 93, 93, 140, 140], "q = (1, 0, 1/2) ≡ (0, 1, 1/2)": [65, 65, 72, 72, 79, 79, 94, 94, 99, 99, 140, 140]}, "dispersion_cm-1": {"(ζ, 0, 0)": {"ζ = 0": [0, 0, 0, 55, 75, 81, 99, 101, 110, 118, 150, 153], "ζ = 1/4*": [27, 40, 50, 65, 77, 80, 93, 95, 110, 111, 148, 150], "ζ = 1/2": [46, 70, 73, 73, 78, 79, 83, 93, 102, 102, 145, 145], "ζ = 3/4*": [48, 49, 55, 66, 73, 83, 85, 96, 103, 113, 142, 147], "ζ = 1": [28, 30, 57, 65, 68, 81, 82, 102, 103, 122, 140, 149]}, "(0, ζ, 0)": {"ζ = 0": [0, 0, 0, 55, 75, 81, 99, 101, 110, 118, 150, 153], "ζ = 1/4*": [11, 11, 24, 56, 74, 79, 99, 101, 108, 119, 150, 151], "ζ = 1/2": [20, 20, 47, 57, 72, 73, 97, 102, 105, 120, 147, 150], "ζ = 3/4*": [26, 27, 57, 67, 68, 69, 91, 103, 103, 121, 142, 149], "ζ = 1": [28, 30, 57, 65, 68, 81, 82, 102, 103, 122, 140, 149]}, "(0, 0, ζ)": {"ζ = 0": [0, 0, 0, 55, 75, 81, 99, 101, 110, 118, 150, 153], "ζ = 1/8*": [14, 22, 30, 60, 75, 80, 100, 100, 107, 116, 149, 149], "ζ = 1/4*": [28, 43, 55, 70, 74, 76, 95, 101, 101, 110, 142, 146], "ζ = 3/8*": [42, 63, 68, 74, 75, 82, 88, 92, 99, 102, 139, 143], "ζ = 1/2": [56, 56, 77, 77, 80, 80, 92, 92, 93, 93, 140, 140]}}, "density_of_states": {"bin_width_cm-1": 10, "percent_of_modes": [0, 0, 1, 2, 4, 9, 13, 17, 5, 15, 13, 3, 0, 4, 13, 0]}, "mean_frequency_cm-1": 89, "mean_frequency_by_element_cm-1": {"Eu": 77, "Sn": 101}, "debye_temperature_of_the_mean_frequency_K": 170, "widest_gap_cm-1": 13, "branch_groups": [{"branches": 10, "range_cm-1": [0, 122], "kinetic_energy_percent": {"Eu": 59, "Sn": 41}}, {"branches": 2, "range_cm-1": [135, 153], "kinetic_energy_percent": {"Sn": 94}}], "zero_point_energy_meV_per_atom": 16.5, "vibrational_free_energy_meV_per_atom": {"50 K": 15, "100 K": 6, "200 K": -26, "298 K": -70, "600 K": -250, "1000 K": -550}, "vibrational_entropy_J_per_K_mol_atoms": {"50 K": 9.4, "100 K": 22.3, "200 K": 38.3, "298 K": 48.0, "600 K": 65.3, "1000 K": 78.0}, "isochoric_heat_capacity_J_per_K_mol_atoms": {"50 K": 15.0, "100 K": 21.6, "200 K": 24.0, "298 K": 24.5, "600 K": 24.8, "1000 K": 24.9}, "isochoric_specific_heat_at_298_K_J_per_g_K": 0.181, "mean_on_site_force_constant_N_per_m": {"Eu": 57, "Sn": 80}, "rms_displacement_along_one_axis_at_298_K_Å": {"Eu": 0.108, "Sn": 0.105}, "rms_displacement_along_one_axis_at_0_K_Å": {"Eu": 0.04, "Sn": 0.041}, "rms_displacement_by_axis_at_298_K_Å": {"Eu": {"a": 0.105, "b": 0.107, "c": 0.112}, "Sn": {"a": 0.11, "b": 0.106, "c": 0.098}}}, "ground_state": {"method": "r²SCAN", "program": "dft", "energy_above_hull_meV_per_atom": 0, "magnetic_order": "ferromagnetic"}, "notes_on_the_results": {"notes": ["The zone's boundary is listed only where a wave doubles the cell. The softest mode there has 53% of its kinetic energy on Eu and 47% on Sn, and moves the atoms mostly along c.", "The forces are those of its calculated ferromagnetic order at 0 K.", "The remaining notes are on the crystal's structure and ground state.", "Spin–orbit coupling takes the ground state's density of states at the Fermi level from 0.68 to 1.29 per eV per atom. So large a change may come from a sharp peak, and is then unreliable."]}, "run_times": {"this_property": ["r²SCAN single point, 43 runs (spin-polarised): from 37 s (4 atoms, 1,536 k-points) to 14 min (16 atoms, 384 k-points) on 16 vCPUs, summing to 3.9 h.", "phonopy, phonon spectrum and thermal properties from given force constants (4 atoms): 2 s on 4 vCPUs (AMD EPYC).", "phonopy, phonon density of states from given force constants (4 atoms): 4 s on 4 vCPUs (AMD EPYC).", "phonopy, phonon dispersion from given force constants (4 atoms): 2 s on 4 vCPUs (AMD EPYC).", "Together these used 62 vCPU-hours."]}}